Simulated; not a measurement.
{"formula": "CdSnAs2", "space_group": "I-42d", "property": "the elastic constants, and the bulk, shear and Young's moduli", "method": {"name": "small strains, starting from the crystal as relaxed in revPBE+D3", "program": "our DFT code", "run_in": "revPBE+D3", "as_run": ["Our DFT code strained the relaxed crystal, in revPBE+D3."], "in_general": "The cell is strained slightly along each independent direction, its atoms are relaxed, and the elastic constants are read from the stresses, in the ground state's own method and magnetic order. The moduli are Hill's means for a dense polycrystal at 0 K. They say how a perfect crystal gives at first, and nothing of when it yields or breaks. Our DFT code, VASP or ABINIT gives the forces and stresses, and our own scripts fit the constants to them. Outside our DFT code they also relax the atoms, and they correct VASP's stress for its cutoff."}, "notes": ["Our DFT code strained the relaxed crystal, in revPBE+D3."], "values": {"bulk_modulus_in_GPa": 55, "shear_modulus_in_GPa": 22, "Young's_modulus_in_GPa": 58}, "structure": {"cell": {"a": 6.109, "c": 11.933}, "sites": [["Cd", "4a", 0, 0, 0], ["Sn", "4b", 0, 0, 0.5], ["As", "8d", 0.2521, 0.25, 0.125]], "relaxed_in": "revPBE+D3", "starting_structure": "a calculated one from the Materials Project"}, "notes_on_the_results": {"notes": ["Elastic constants in GPa (atoms relaxed under strains of about 1%, x along a and y in the plane of a and b): C₁₁ = 73.3, C₁₂ = 45.7, C₁₃ = 45.8, C₃₃ = 70.7, C₄₄ = 31.2, C₆₆ = 30.3.", "A polycrystal, by Hill's mean: bulk modulus 54.6 GPa, shear modulus 22.1 GPa, Young's modulus 58.3 GPa, Poisson's ratio 0.32."]}, "run_times": {"this_calculation": ["Our DFT code, revPBE+D3 relaxation in a fixed cell for the elastic constants, 4 runs (8 atoms, 11×11×11 k-mesh): from 49 s to 3.5 min (both of those: 5 steps) on 16 vCPUs, summing to 6.9 min."]}}